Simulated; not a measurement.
{"material": "amorphous Sn₇₉Al₇In₇Zn₇ oxide", "family": "amorphous oxide semiconductors", "design": {"base": "Sn", "second": "Zn", "second_percent": 7, "third": "Al", "third_percent": 7, "fourth": "In", "fourth_percent": 7}, "nominal_atomic_percent": {"Al": 2.45, "In": 2.45, "O": 65.03, "Sn": 27.62, "Zn": 2.45}, "method": "One cell of this glass, which learned potentials quenched from the melt and DFT then relaxed. One cell's values scatter about the glass's. Springs kept the hot anions from pairing. So fast a quench leaves more disorder than a real glass has, and the composition may really crystallise or unmix. VASP then calculated the cells in r²SCAN+rVV10 at one k-point, without spin. A cell counts as relaxed if no force is over 0.15 eV/Å. A learned potential proposes how the ions follow a strain or a field, and directions in which it slides are pinned. That can leave one cell's modulus a fifth too high. The moduli are Voigt's averages, an upper bound. Neighbours are counted within 1.32 times the cation's usual distance to its three nearest anions, and their means are over the cations. The mean bond length averages each kind of bond's median. The formation energy is from the elements' crystals and molecules, whose runs had their own cutoff and k-meshes, with no correction. The electrons' responses are plain r²SCAN's. ε∞ is from our DFT code, by perturbation theory on a 3×3×3 mesh, with the cells as VASP had relaxed them. The ions' part of κ is VASP's, with Born charges from a finite field at one k-point. The spectrum is VASP's, of independent electrons on a 3×3×3 mesh, with the empty bands raised by HSE06's shift. Tauc's line is fitted where α is 30,000 to 200,000 per cm, and no gap is given where it ends well below the cells' lowest transitions. The index is at 633 nm, from our DFT code's ε∞, with that spectrum's dispersion.", "check_against_measurements": {"summary": "Against measurements on dense films and bulk glasses of oxides and oxynitrides, this method's mean error, and its root-mean-square error in a change, were: density 1% low and 5% (45 cases); Young's modulus 18% low and 21% (29 cases); index 1% high and 3% (34 cases); dielectric constant κ 3% low and 37% (76 cases); Tauc gap 13% low and 23% (31 cases, and 1 with no value). Over amorphous materials of all sorts, they were 1% high and 2% for 50 bond lengths, and 1% high and 13% for 53 coordination numbers. No formation energy or thermal conductivity was compared. Those cases had ε∞ from VASP's finite field at one k-point, so the index and κ with our DFT code's ε∞ haven't been compared with measurements.", "properties": {"density": {"bar": "met", "least_change_taken_as_resolved": "12%"}, "Young's modulus": {"bar": "missed, with an error in a change of 21% (23% among films), against a bar of 11% and 64% for predicting no change", "least_change_taken_as_resolved": "26%"}, "refractive index": {"bar": "missed, with an error in a change of 4.1% among films, against a bar of 3.5% and 19% for predicting no change", "least_change_taken_as_resolved": "7%"}, "dielectric constant κ": {"bar": "missed, with an error in a change of 37% (45% among films), against a bar of 15% and 90% for predicting no change", "least_change_taken_as_resolved": "57%"}, "mean bond length": {"bar": "missed, with an error in a change of 2.7% among films, against a bar of 2% and 22% for predicting no change", "least_change_taken_as_resolved": "4%"}, "mean coordination number": {"bar": "missed, with an error in a change of 13% (15% among films), against a bar of 10% and 69% for predicting no change", "least_change_taken_as_resolved": "17%"}}}, "atoms_in_the_cell": {"Al": 2, "In": 2, "O": 65, "Sn": 28, "Zn": 3}, "density_g_per_cm3": 6.527, "youngs_modulus_gpa": 130.927, "mean_coordination": 5.657, "mean_bond_length_angstrom": 2.057, "formation_energy_ev_per_atom": -1.813, "static_dielectric_constant": 15.64, "refractive_index": 2.144, "bulk_modulus_gpa": 124.533, "shear_modulus_gpa": 49.415, "electronic_dielectric_constant": 4.345, "hse06_gap_between_levels_at_gamma_ev": 2.16, "failures": [], "structure_from_the_learned_potential": {"cubic_cell_side_angstrom": 10.73, "positions_angstrom": {"Al": [[9.084, 8.048, 7.958], [5.625, 9.299, 1.0]], "In": [[7.916, 9.248, 5.645], [6.586, 6.285, 8.749]], "O": [[9.814, 8.281, 6.392], [1.769, 10.073, 7.493], [4.741, 7.787, 0.804], [1.548, 7.159, 6.356], [8.113, 1.238, 8.779], [4.832, 4.96, 5.357], [6.056, 10.007, 5.107], [1.174, 6.694, 1.103], [6.545, 5.659, 0.057], [1.073, 9.067, 10.614], [1.049, 2.075, 6.386], [6.851, 2.929, 0.811], [10.281, 0.197, 2.533], [4.817, 1.754, 3.942], [6.259, 8.332, 9.328], [3.278, 6.404, 2.233], [6.749, 1.713, 6.147], [0.756, 7.409, 3.768], [3.726, 4.517, 10.653], [3.514, 9.993, 10.265], [3.394, 7.929, 4.381], [2.263, 9.508, 2.253], [10.093, 2.519, 3.939], [10.72, 0.58, 8.694], [4.995, 9.797, 2.59], [2.941, 1.802, 9.356], [7.517, 1.141, 3.082], [10.627, 5.126, 3.996], [7.164, 3.624, 4.071], [9.8, 8.3, 1.721], [4.84, 4.197, 2.59], [1.124, 1.432, 0.367], [10.646, 5.059, 6.655], [7.286, 8.837, 1.406], [3.776, 8.117, 7.153], [0.323, 3.342, 9.078], [6.786, 4.674, 7.021], [6.191, 6.835, 3.168], [6.404, 7.46, 5.729], [3.107, 7.544, 9.596], [3.907, 2.483, 6.375], [1.452, 3.783, 1.691], [9.592, 2.845, 0.96], [0.581, 6.63, 8.879], [4.653, 5.887, 8.245], [8.88, 0.222, 0.201], [4.15, 1.638, 1.38], [8.431, 5.431, 2.228], [2.612, 4.542, 7.544], [7.95, 9.386, 7.679], [9.535, 5.698, 10.513], [9.052, 3.013, 6.405], [6.041, 10.642, 10.581], [5.631, 2.894, 8.59], [9.192, 8.561, 9.623], [9.155, 0.334, 5.644], [4.958, 0.003, 7.885], [8.549, 6.39, 8.035], [8.48, 3.752, 9.267], [8.539, 6.52, 4.66], [0.854, 9.852, 4.978], [3.45, 10.563, 5.051], [8.59, 9.079, 3.682], [1.913, 1.508, 3.255], [2.151, 4.265, 4.402]], "Sn": [[6.747, 5.503, 5.039], [7.464, 2.831, 7.708], [8.29, 2.043, 4.806], [7.672, 10.065, 9.518], [1.559, 5.537, 2.846], [10.49, 7.484, 10.677], [2.714, 8.046, 0.834], [1.722, 10.719, 9.621], [0.182, 0.285, 6.571], [2.553, 6.482, 8.009], [0.416, 3.616, 5.285], [2.819, 2.864, 0.454], [0.336, 2.093, 2.212], [10.038, 5.035, 8.619], [4.461, 8.966, 8.779], [10.486, 6.665, 5.39], [8.151, 4.417, 0.596], [9.738, 1.925, 9.893], [8.18, 7.286, 2.705], [4.962, 0.805, 5.975], [8.416, 10.384, 2.06], [6.029, 2.594, 2.536], [2.468, 8.908, 5.829], [4.645, 4.159, 7.25], [3.49, 0.39, 2.993], [5.253, 8.338, 4.264], [4.848, 5.642, 1.203], [0.435, 9.229, 3.08]], "Zn": [[1.921, 2.799, 7.982], [4.967, 1.274, 9.473], [3.881, 3.527, 4.403]]}}, "structure_relaxed_by_dft": {"cubic_cell_side_angstrom": 10.721, "positions_angstrom": {"Al": [[9.085, 8.049, 7.951], [5.627, 9.287, 1.002]], "In": [[7.899, 9.242, 5.645], [6.587, 6.292, 8.738]], "O": [[9.814, 8.287, 6.387], [1.779, 10.061, 7.49], [4.741, 7.782, 0.804], [1.548, 7.148, 6.349], [8.11, 1.239, 8.773], [4.827, 4.932, 5.347], [6.044, 10.003, 5.106], [1.183, 6.681, 1.099], [6.542, 5.653, 0.051], [1.074, 9.062, 10.61], [1.044, 2.061, 6.367], [6.83, 2.924, 0.799], [10.268, 0.196, 2.53], [4.809, 1.754, 3.938], [6.256, 8.334, 9.325], [3.284, 6.4, 2.248], [6.738, 1.717, 6.145], [0.765, 7.409, 3.77], [3.713, 4.536, 10.65], [3.517, 9.991, 10.262], [3.391, 7.902, 4.381], [2.273, 9.505, 2.245], [10.078, 2.509, 3.931], [10.703, 0.566, 8.678], [4.997, 9.787, 2.588], [2.94, 1.803, 9.355], [7.502, 1.14, 3.076], [10.603, 5.125, 3.981], [7.159, 3.62, 4.072], [9.804, 8.28, 1.729], [4.837, 4.194, 2.585], [1.095, 1.42, 0.357], [10.632, 5.057, 6.651], [7.289, 8.819, 1.388], [3.778, 8.121, 7.141], [0.328, 3.33, 9.069], [6.794, 4.672, 7.009], [6.179, 6.83, 3.153], [6.382, 7.448, 5.734], [3.113, 7.54, 9.589], [3.885, 2.471, 6.386], [1.445, 3.783, 1.688], [9.57, 2.841, 0.959], [0.598, 6.621, 8.878], [4.655, 5.89, 8.225], [8.875, 0.216, 0.204], [4.141, 1.636, 1.36], [8.394, 5.418, 2.229], [2.61, 4.54, 7.542], [7.945, 9.383, 7.673], [9.528, 5.693, 10.51], [9.055, 3.01, 6.397], [6.044, 10.637, 10.591], [5.624, 2.9, 8.589], [9.193, 8.556, 9.617], [9.142, 0.329, 5.631], [4.972, 0.013, 7.89], [8.555, 6.39, 8.025], [8.474, 3.757, 9.256], [8.528, 6.523, 4.657], [0.852, 9.847, 4.968], [3.444, 10.55, 5.042], [8.561, 9.072, 3.68], [1.909, 1.506, 3.246], [2.137, 4.262, 4.411]], "Sn": [[6.739, 5.498, 5.038], [7.458, 2.829, 7.707], [8.28, 2.035, 4.804], [7.667, 10.059, 9.513], [1.561, 5.539, 2.848], [10.489, 7.474, 10.67], [2.718, 8.037, 0.829], [1.721, 10.708, 9.611], [0.178, 0.273, 6.564], [2.561, 6.482, 8.0], [0.392, 3.613, 5.284], [2.812, 2.875, 0.448], [0.328, 2.091, 2.206], [10.043, 5.028, 8.617], [4.461, 8.97, 8.768], [10.476, 6.663, 5.385], [8.142, 4.407, 0.586], [9.744, 1.913, 9.889], [8.174, 7.279, 2.699], [4.95, 0.803, 5.982], [8.403, 10.375, 2.061], [6.029, 2.6, 2.539], [2.464, 8.897, 5.819], [4.641, 4.152, 7.241], [3.493, 0.397, 2.987], [5.246, 8.333, 4.254], [4.855, 5.648, 1.211], [0.447, 9.228, 3.069]], "Zn": [[1.939, 2.781, 7.952], [4.973, 1.286, 9.506], [3.857, 3.508, 4.403]]}}, "run_times": ["r²SCAN response to a field in our DFT code, 4 runs (100 atoms): 26 to 30 s each on one H100."]}